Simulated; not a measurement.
{"formula": "AgCuAl2S4", "space_group": "I-42m", "property": "point defect", "of": {"defect": "Cu vacancy"}, "method": {"name": "HSE06 supercell at one k-point, with the atoms held where r²SCAN left them after a search in PBEsol, and corrected for its size", "program": "VASP 6.6.1, with our DFT code for the band gap and the permittivities, and pydefect 0.10.1 for the correction"}, "notes": ["Charges from +1 to −1 were calculated, in a supercell of 48 atoms whose images lie 10.1 Å apart. There, at one mean-value k-point, away from Γ, VASP relaxed six defect structures with PBEsol, and then, with r²SCAN, the best at each charge that the defect held. A relaxation stops, often at its first step in the second functional, once it is predicted to gain under 4 meV more in the first or 8 meV in the second, and that gain is counted. One that runs out of steps may have up to 50 meV left. The size correction (after Kumagai and Oba) uses a static permittivity of 7.4 to 7.9 by axis.", "The remaining notes are on the crystal's structure and ground state.", "r²SCAN puts Cu's and Ag's filled d levels too high, so such a compound's gap is typically 0.6 to 1.1 eV too narrow, and can close."], "caution": "Some of these results are doubtful; see the notes after them.", "values": {"host_band_gap_eV": 2.58, "stable_charges": [0, -1], "transition_levels": [{"charges": "0/-1", "above_valence_band_eV": 0.25, "below_conduction_band_eV": 2.33, "kind": "shallow acceptor"}]}, "structure": {"cell": {"a": 5.307, "c": 11.192}, "sites": [["Ag", "2a", 0, 0, 0], ["Cu", "2b", 0, 0, 0.5], ["Al", "4d", 0, 0.5, 0.25], ["S", "8i", 0.2329, 0.2329, 0.3651]], "relaxed_in": "r²SCAN", "starting_structure": "a calculated one from the Alexandria database"}, "ground_state": {"method": "r²SCAN", "program": "our DFT code", "energy_above_hull_meV_per_atom": 39, "magnetic_order": "none"}, "notes_on_the_results": {"notes": ["VASP then ran HSE06 on two of the defect's structures and on the perfect cell, with the atoms held. Those are the states that were stable in r²SCAN or might become so, and the hybrid hasn't tested any other charge. The valence-band top is the perfect cell's highest level, moved by r²SCAN's step from its k-point to the true top, and the gap of 2.6 eV is HSE06's by our DFT code.", "As the Fermi level rises through the gap, the defect's charge goes from 0 to −1. (0/−1) is shallow: no deeper state of its hole was found, and a hydrogen-like model with a calculated band mass of 1.1 free-electron masses binds it by roughly 0.25 eV. No positive state was found to be stable in the gap.", "Counting from the valence-band top, the study from r²SCAN's energies, in the same gap, has (0/−1) shallow, about 0.25 eV from the valence-band top by a hydrogen-like model.", "At a charge of −1, its 4 nearest S (at first 2.31 Å away) move about 0.05 Å inwards.", "In HSE06 some of the charge is in a band at a charge of 0, so that state is left out.", "These further numbers aren't settled. A state at a charge of 0 isn't counted, since some of the charge is in a band. If it is counted, then by HSE06's own states, at 0 and −1, (0/−1) lies 0.24 eV above the valence-band top. The energy of so spread a hole depends on the cell. At its one k-point, the perfect crystal's highest filled level lies 0.08 eV below the valence-band top, and the hole gains up to 0.14 eV by exchange with itself.", "A shallow level's depth isn't the hybrid's own, since the model takes its mass and permittivity from the study in r²SCAN. HSE06 often makes so wide a gap too narrow, by a few tenths of an eV or, in the widest, by over 2 eV, so levels may lie further from one edge or both than is given, and one just inside the true gap may be missed."], "on_the_method": {"known_error": "This sort of defect wasn't checked systematically, but donors' levels deeper than 0.1 eV were 0.3 eV from measured ones on average, and anion vacancies' 0.5 eV."}}, "run_times": {"this_property": ["Our DFT code, r²SCAN single point (8 atoms, 75 k-points): 5 s on 4 vCPUs (Intel Xeon 6975P-C).", "Our DFT code, HSE06 single point with band energies (8 atoms, 75 k-points, bands at 2 k-points): 33 s on 16 vCPUs (AMD EPYC).", "Our DFT code, r²SCAN single point with band energies (8 atoms, 147 k-points, bands at 4 k-points): 4 s on 4 vCPUs (Intel Xeon 6975P-C).", "Our DFT code, r²SCAN DFPT Γ-point phonons, permittivity and Born charges with their ground state (8 atoms, 5×5×5 k-mesh, further k-points of its own for the field's response): 32 s on 16 vCPUs (AMD EPYC).", "pydefect, finite-size charge corrections, 6 runs: 2 to 3 s each on 4 vCPUs, summing to 13 s.", "Its runs, timed or not, include those on the perfect crystal, and the semilocal search for the defect's structures."]}}